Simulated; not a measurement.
{"formula": "Sr2MnNbO6", "space_group": "I4/m", "property": "band gap and magnetic moments under pressure", "method": {"name": "r²SCAN+U (U = 1.7 eV on Mn), from cells of slightly less and more volume with the shape and atoms relaxed, at 0 K", "program": "dft", "known_error": "In our tests of r²SCAN on nine mostly stiff crystals without moments, the gap's dE/d ln V was on average 1.0 eV from the measured one and its dE/dP 7 meV per GPa, though a soft crystal's error per GPa can be many times that, and those tests say nothing of a magnet's slopes."}, "notes": ["The remaining notes are on the crystal's structure and ground state.", "In our tests on oxides, the gap in r²SCAN with a U missed measured ones by 0.5 eV on average, and was about as often too wide as too narrow.", "r²SCAN+U can choose the wrong magnetic order, or give one to a crystal that really has none."], "caution": "Some of these results are doubtful; see the notes after them.", "values": {"gap_slope_with_pressure_meV_per_GPa": null, "gap_slope_with_log_volume_eV": null, "least_direct_gap_slope_with_log_volume_eV": null, "log_moment_slope_with_log_volume": null, "hydrostatic_bulk_modulus_GPa": null}, "structure": {"cell": {"a": 5.675, "c": 7.766}, "sites": [["Sr", "4d", 0, 0.5, 0.25], ["Mn", "2a", 0, 0, 0], ["Nb", "2b", 0, 0, 0.5], ["O", "4e", 0, 0, 0.243], ["O", "8h", 0.223, 0.2899, 0]], "relaxed_in": "r²SCAN+U (U = 1.7 eV on Mn)", "starting_structure": "a calculated one from the Materials Project"}, "ground_state": {"method": "r²SCAN+U", "program": "dft", "energy_above_hull_meV_per_atom": 9, "band_gap_eV": 0.33, "magnetic_order": "antiferromagnetic"}, "notes_on_the_results": {"notes": ["Under pressure the cell has a strain that costs next to nothing, so no slope is given.", "Its elastic constants didn't settle whether the structure is mechanically stable, and these results are for it with its symmetry kept.", "The remaining notes are on the crystal's structure and ground state.", "The crystal lies 9 meV per atom above another structure of this formula, one from the Materials Project in space group P2_1/m."]}, "run_times": {"this_property": ["r²SCAN+U relaxation in a fixed cell, 5 runs (20 atoms, 150 k-points, spin-polarised): from 37 s (4 steps) to 73 s (6 steps) on 16 vCPUs (AMD EPYC), summing to 4.5 min."]}}